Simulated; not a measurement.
{"formula": "Ta2W3Mo", "space_group": "Cmmm", "property": "relaxed structure and formation energy", "method": {"name": "r²SCAN", "program": "dft", "known_error": "On alloys and other crystals with few anions or none in our tests, it missed measured formation enthalpies by 0.05 eV per atom and volumes by 1.5% on average. Its competing phases and elements may have used any of our builds. Put on one zero, their energies agreed within 0.13 meV per atom in nine of ten, but about one magnetic run in fifty ended in another state."}, "notes": ["A learned potential took the relaxation's first steps, and DFT finished it. No distortion of lower symmetry was looked for, except any that an order of spins or orbitals brings, so the crystal may be unstable against one.", "The values with spin–orbit coupling rest on a further run, with no atom moved. All the others leave it out.", "The hull is built from a list of measured and predicted phases of these elements, in the same method. Most of those were relaxed by a learned potential and then loosely by DFT, which in a few left the potential's cell as it was.", "In our tests the cohesive energies of 22 transition metals missed by 0.4 eV per atom on average, and a compound carries its elements' errors in proportion.", "The states at the Fermi level are averaged over about 0.1 eV.", "A label such as Ta1 counts that element's sites, in the structure's order.", "The formation energy is relative to bcc Ta, bcc W and bcc Mo.", "Our list of phases has no other structure of this formula, so none was compared."], "values": {"formation_energy_eV_per_atom": -0.102, "energy_above_hull_meV_per_atom": 40, "cohesive_energy_eV_per_atom": 7.68, "band_gap_eV": 0.0, "states_at_fermi_level_per_eV_per_atom": 0.41, "unenhanced_sommerfeld_coefficient_mJ_per_K2_per_mol_of_atoms": 0.96, "density_g_per_cm3": 17.01, "volume_Å3_per_atom": 16.43, "magnetic_order": "none", "formation_energy_with_spin_orbit_eV_per_atom": -0.099, "band_gap_with_spin_orbit_eV": 0.0, "states_at_fermi_level_with_spin_orbit_per_eV_per_atom": 0.39, "dimensions_of_bonding": 3, "is_polar": false, "nearest_neighbours_Å": {"W–Mo": 2.74, "Ta–W": 2.76}, "neighbours": {"Ta1": "8 W (4 at 2.78 and 4 at 2.81 Å) and 6 Ta (4 at 3.20 and 2 at 3.21 Å)", "Ta2": "8 W (4 at 2.76 and 4 at 2.77 Å), 4 Mo at 3.20 Å and 2 Ta at 3.21 Å", "Ta3": "8 W (2 at 2.77 and 6 at 2.79 Å), 4 Ta (2 at 3.19 and 2 at 3.20 Å) and 2 Mo at 3.21 Å", "W1": "2 Mo at 2.76 Å, 6 Ta (2 at 2.76, 2 at 2.78 and 2 at 2.79 Å) and 6 W (1 at 3.17, 4 at 3.21 and 1 at 3.25 Å)", "W2": "3 Mo (1 at 2.74 and 2 at 2.76 Å), 5 Ta (2 at 2.77, 2 at 2.79 and 1 at 2.81 Å) and 6 W at 3.15 to 3.27 Å", "Mo": "8 W (2 at 2.74 and 6 at 2.76 Å), 4 Ta (2 at 3.20 and 2 at 3.21 Å) and 2 Mo at 3.20 Å"}, "lowest_mixture_of_other_formulas": [{"formula": "TaW2", "space_group": "I4/mmm", "share_of_atoms": 0.444, "formation_energy_eV_per_atom": -0.119, "structure_is_from": "OQMD"}, {"formula": "Ta3W2Mo3", "space_group": "Immm", "share_of_atoms": 0.444, "formation_energy_eV_per_atom": -0.181, "structure_is_by_analogy": true}, {"formula": "TaW5", "space_group": "Cmmm", "share_of_atoms": 0.111, "formation_energy_eV_per_atom": -0.076, "structure_is_from": "Alexandria"}], "energy_above_that_mixture_meV_per_atom": 40}, "structure": {"cell": {"a": 4.524, "b": 13.571, "c": 6.42}, "sites": [["Ta", "2a", 0, 0, 0], ["Ta", "2d", 0, 0, 0.5], ["Ta", "4i", 0, 0.3331, 0], ["W", "4l", 0, 0.5, 0.253], ["W", "8n", 0, 0.168, 0.2547], ["Mo", "4j", 0, 0.3334, 0.5]], "relaxed_in": "r²SCAN", "before_relaxation": {"source": "a calculated one from the Alexandria database", "space_group": "Cmmm", "cell": {"a": 4.547, "b": 13.66, "c": 6.445}, "sites": [["Ta", "2a", 0, 0, 0], ["Ta", "2d", 0, 0, 0.5], ["Ta", "4i", 0, 0.3331, 0], ["W", "4l", 0, 0.5, 0.2529], ["W", "8n", 0, 0.1679, 0.2545], ["Mo", "4j", 0, 0.3333, 0.5]]}}, "notes_on_the_results": {"notes": ["No lower state came from starting with parallel spins."]}, "run_times": {"relaxation_and_ground_state": ["The learned potential PET-MAD, first guess at the structure, which DFT may not use (12 atoms): 14 s on 4 vCPUs (AMD EPYC).", "r²SCAN single point, 5 runs (12 atoms): from 10 s (160 k-points, light settings) to 24 s (432 k-points) on 4 vCPUs (AMD EPYC), summing to 87 s.", "r²SCAN relaxation, 2 runs (12 atoms): 11 s (192 k-points, 5 steps) and 14 s (432 k-points, 4 steps) on 16 vCPUs (AMD EPYC).", "r²SCAN single point with band energies (12 atoms, 216 k-points, bands at 214 k-points): 13 s on 16 vCPUs (AMD EPYC).", "r²SCAN single point with density of states (12 atoms, 135 k-points, 1,080-point k-mesh for the density of states): 13 s on 16 vCPUs (AMD EPYC).", "r²SCAN+SOC single point with density of states (12 atoms, 135 k-points, 1,080-point k-mesh for the density of states): 40 s on 16 vCPUs (AMD EPYC).", "Together these used 31 vCPU-minutes."]}}